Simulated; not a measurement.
{"material": "YPd₃ on SiGe(001)", "family": "metallic compounds on silicon and germanium", "design": {"semiconductor": "SiGe", "face": "(001)", "contact": "YPd3"}, "name": "YPd₃ on SiGe(001)", "semiconductor": "SiGe", "semiconductor_face": "(001)", "contact": "YPd3", "contact_structure": "relaxed from COD 1522384", "contact_space_group": "Pm-3m", "spin": "none, so any magnetic order is left out", "terminating_element": null, "segregated_element": null, "method": "Periodic cells of alternating semiconductor and contact, each with two interfaces and its own orientation of the contact, which takes the strain. The learned potential PET-MAD chose each cell's endings and arrangement. Our DFT code then relaxed all but the semiconductor's middle in r²SCAN (PAW, 480 eV). A barrier joins r²SCAN's Fermi level to the bulk's HSE06 band edges through the electrostatic potential in that middle, with spin–orbit coupling in the valence edge. It and the interface energy are means of the cell's two interfaces. The interface energy is against the bulk semiconductor and the strained contact, whose strain energy is the learned potential's, at the chemical potentials given, which are in the middle of any range that is left free, and against the pure element for any added atoms. That with no reservoir has each cell at the potentials that favour it least, of those that the two crystals allow. A relaxation has settled once its forces are under 0.12 eV/Å and the next step promises under 0.03 eV, or once they are under 0.35 eV/Å and two steps have gained under 0.03 eV.", "check_against_measurements": {"summary": "This method failed its comparison with measurements on such contacts. Against published barriers of 12 compound contacts on Si and Ge, half of them sputtered nitrides and most with one reading, it was 0.30 eV off (root mean square). The difference between two contacts was 0.36 eV off, which is worse than the 0.26 eV of predicting none, and had the right sign in only 7 of 18 pairs that differ by 0.2 eV or more. Three of the nitrides, including the worst miss, had an amorphous layer at the interface, which the calculation lacks, but it fails without them too. SiGe and interface energies are unchecked. So these values are this method's, and aren't known to be a real contact's.", "properties": {}}, "notes": ["every interface is clean and at 0 K; the search lets the outer 3 to 4 Å of each crystal mix, which for a reactive metal can take up most or all of the contact, as that may be only 11 Å thick", "the search is short and can miss the lowest arrangement, and the barriers have no image lowering or band bending", "the k-mesh is shifted to leave out the zone's centre, so states at a band's very edge aren't sampled; a negative barrier means that the Fermi level lies in the band, and its size is rough", "VASP supplied the band edges' small steps from the k-mesh to the true extrema, and the spin–orbit shift", "SiGe is an ordered crystal, which stands for the alloy with equal parts"], "caution": "Some of these results are doubtful; see the notes after them.", "electron_barrier_eV": 0.64, "hole_barrier_eV": 0.4, "hse06_band_gap_eV": 1.03, "interface_energy_J_per_m2": 0.07, "interface_energy_with_no_reservoir_J_per_m2": 0.62, "values_are": "means over the cells", "cells_without_a_result": 0, "barrier_standard_error_eV": 0.07, "barrier_standard_error_is": "from the 0.14 eV by which such a contact's cells usually scatter", "chemical_potentials_against_the_elements_eV": {"Si": 0.01, "Ge": 0.01, "Y": -1.82, "Pd": -0.6}, "cells": [{"contact_face": "(110)", "contact_strains_percent": [1.6, -4.2], "area_angstrom2": 92.2, "formula": "Ge48Pd52Si54Y19", "electron_barrier_eV": 0.59, "hole_barrier_eV": 0.45, "interface_energy_J_per_m2": 0.09, "rough_electron_barriers_at_the_semiconductors_upper_and_lower_faces_from_the_field_in_its_middle_eV": [0.49, 0.68], "k_mesh": [4, 2, 1], "largest_force_eV_per_angstrom": 0.094, "relaxation_settled": true, "thickest_mixed_layer_angstrom": 2.0, "contact_atoms": 71, "contact_atoms_over_3.6_angstrom_from_the_semiconductors": 38, "structure_from_the_learned_potential": {"lattice_angstrom": [[7.841, 0.0, 0.0], [0.0, 11.762, 0.0], [-0.049, -1.301, 36.338]], "species": ["Y", "Y", "Pd", "Y", "Y", "Pd", "Pd", "Pd", "Pd", "Pd", "Pd", "Pd", "Pd", "Pd", "Pd", "Pd", "Si", "Pd", "Pd", "Pd", "Y", "Pd", "Y", "Y", "Si", "Si", "Si", "Si", "Si", "Pd", "Ge", "Ge", "Ge", "Ge", "Ge", "Ge", "Si", "Si", "Si", "Si", "Si", "Si", "Ge", "Ge", "Ge", "Ge", "Ge", "Ge", "Si", "Si", "Si", "Si", "Si", "Si", "Ge", "Ge", "Ge", "Ge", "Ge", "Ge", "Si", "Si", "Si", "Si", "Si", "Si", "Ge", "Ge", "Ge", "Ge", "Ge", "Ge", "Si", "Si", "Si", "Si", "Si", "Si", "Ge", "Ge", "Ge", "Ge", "Ge", "Ge", "Si", "Si", "Si", "Si", "Si", "Si", "Ge", "Ge", "Ge", "Ge", "Ge", "Ge", "Si", "Si", "Si", "Si", "Si", "Si", "Ge", "Ge", "Ge", "Ge", "Ge", "Ge", "Si", "Si", "Si", "Si", "Si", "Si", "Ge", "Ge", "Ge", "Ge", "Ge", "Ge", "Si", "Si", "Si", "Si", "Si", "Si", "Y", "Y", "Y", "Y", "Pd", "Pd", "Pd", "Pd", "Pd", "Pd", "Pd", "Pd", "Pd", "Pd", "Pd", "Pd", "Pd", "Pd", "Pd", "Y", "Y", "Y", "Y", "Pd", "Pd", "Pd", "Pd", "Pd", "Pd", "Pd", "Pd", "Y", "Y", "Y", "Y", "Pd", "Pd", "Pd", "Pd", "Pd", "Pd", "Pd", "Pd", "Pd", "Pd", "Pd", "Pd"], "cartesian_positions_angstrom": [[2.001, 7.184, -16.115], [5.936, 7.164, -16.052], [5.957, 4.214, -16.051], [5.943, 1.296, -15.928], [1.992, 1.336, -15.909], [5.925, 10.114, -15.922], [1.997, 10.121, -15.902], [1.986, 4.218, -15.868], [3.941, 5.649, -14.579], [3.974, 8.64, -14.521], [0.023, 8.641, -14.502], [0.082, 5.701, -14.496], [3.974, 11.522, -14.432], [0.018, 11.52, -14.418], [4.041, 2.831, -14.378], [7.853, 2.952, -14.158], [5.927, 4.524, -13.749], [2.024, 7.159, -13.182], [5.856, 6.994, -13.078], [1.997, 1.263, -12.985], [2.013, 10.015, -12.942], [5.929, 1.318, -12.905], [5.899, 9.986, -12.935], [2.206, 4.358, -12.719], [0.028, 7.664, -12.045], [3.964, 0.402, -11.969], [0.042, 0.319, -11.955], [3.931, 7.706, -11.93], [7.323, 3.677, -11.821], [4.864, 3.856, -11.726], [0.023, 9.824, -10.561], [3.942, 9.882, -10.539], [0.029, 5.775, -10.498], [4.027, 5.801, -10.409], [3.82, 2.132, -10.324], [7.738, 1.951, -10.221], [5.903, 9.818, -9.12], [1.973, 9.826, -9.126], [2.001, 5.829, -9.087], [5.956, 5.855, -9.022], [1.903, 2.011, -8.939], [5.76, 1.954, -8.917], [1.98, 7.831, -7.72], [5.916, 7.851, -7.684], [1.948, 11.755, -7.648], [5.857, 11.725, -7.62], [1.953, 3.96, -7.578], [5.883, 3.932, -7.582], [3.901, -0.02, -6.24], [3.921, 3.932, -6.218], [3.935, 7.848, -6.286], [-0.012, -0.014, -6.247], [-0.006, 3.929, -6.212], [0.028, 7.854, -6.276], [3.921, 1.96, -4.852], [3.921, 5.881, -4.852], [3.921, 9.802, -4.852], [0.0, 1.96, -4.852], [0.0, 5.881, -4.852], [0.0, 9.802, -4.852], [5.881, 9.802, -3.465], [5.881, 1.96, -3.465], [5.881, 5.881, -3.465], [1.96, 9.802, -3.465], [1.96, 1.96, -3.465], [1.96, 5.881, -3.465], [5.881, 0.0, -2.079], [5.881, 3.921, -2.079], [5.881, 7.841, -2.079], [1.96, 0.0, -2.079], [1.96, 3.921, -2.079], [1.96, 7.841, -2.079], [0.0, 7.841, -0.693], [0.0, 0.0, -0.693], [0.0, 3.921, -0.693], [3.921, 7.841, -0.693], [3.921, 0.0, -0.693], [3.921, 3.921, -0.693], [0.0, 9.802, 0.693], [0.0, 1.96, 0.693], [0.0, 5.881, 0.693], [3.921, 9.802, 0.693], [3.921, 1.96, 0.693], [3.921, 5.881, 0.693], [1.96, 5.881, 2.079], [1.96, 9.802, 2.079], [1.96, 1.96, 2.079], [5.881, 5.881, 2.079], [5.881, 9.802, 2.079], [5.881, 1.96, 2.079], [1.96, 7.841, 3.465], [1.96, 0.0, 3.465], [1.96, 3.921, 3.465], [5.881, 7.841, 3.465], [5.881, 0.0, 3.465], [5.881, 3.921, 3.465], [3.921, 3.921, 4.852], [3.921, 7.841, 4.852], [3.921, 0.0, 4.852], [7.841, 3.921, 4.852], [7.841, 7.841, 4.852], [7.841, 0.0, 4.852], [3.918, 5.88, 6.155], [3.919, 9.812, 6.295], [3.917, 1.948, 6.293], [7.843, 5.88, 6.155], [7.847, 9.812, 6.295], [7.846, 1.948, 6.292], [5.88, 5.875, 7.474], [1.959, 5.874, 7.482], [5.882, 1.93, 7.721], [5.883, 9.825, 7.725], [1.96, 1.926, 7.733], [1.962, 9.828, 7.736], [5.878, 7.719, 8.93], [5.882, 4.031, 8.93], [1.958, 7.714, 8.941], [1.962, 4.033, 8.941], [1.951, 11.759, 9.184], [5.879, 11.762, 9.244], [7.819, 4.69, 10.416], [3.939, 4.69, 10.417], [7.817, 7.074, 10.418], [3.936, 7.073, 10.418], [7.542, 11.76, 11.037], [4.219, 11.76, 11.048], [5.878, 2.644, 11.484], [5.877, 9.118, 11.485], [1.959, 8.987, 11.529], [1.958, 2.784, 11.537], [1.959, 5.884, 11.582], [5.88, 5.882, 11.593], [1.958, 0.007, 11.661], [7.822, 7.486, 12.92], [3.937, 7.485, 12.921], [3.937, 4.28, 12.919], [7.822, 4.28, 12.92], [7.837, 10.312, 13.078], [7.835, 1.446, 13.078], [3.922, 10.31, 13.083], [3.922, 1.448, 13.081], [5.88, 8.836, 14.451], [5.88, 2.928, 14.436], [1.958, 8.833, 14.465], [1.959, 2.929, 14.46], [1.958, 5.888, 14.457], [5.88, 5.885, 14.482], [5.88, 11.757, 14.54], [1.958, -0.006, 14.659], [3.911, 4.411, 15.881], [3.932, 10.278, 15.993], [7.848, 4.41, 15.884], [7.826, 10.277, 15.993], [3.92, 7.36, 15.898], [3.924, 1.473, 15.981], [7.837, 7.36, 15.9], [7.833, 1.473, 15.982], [1.963, 2.934, 17.443], [1.961, 8.821, 17.442], [5.878, 2.943, 17.368], [5.875, 8.824, 17.443], [1.96, 5.886, 17.363], [1.959, -0.006, 17.507], [5.878, 5.884, 17.382], [5.878, -0.003, 17.471], [3.921, 1.466, 18.937], [3.924, 7.36, 18.884], [7.842, 1.462, 18.935], [7.831, 7.362, 18.879], [3.92, 4.39, 18.845], [3.91, 10.293, 18.968], [7.842, 4.39, 18.841], [7.842, 10.288, 18.962]]}, "structure_relaxed_in_r2scan": {"lattice_angstrom": [[7.841, 0.0, 0.0], [0.0, 11.762, 0.0], [-0.015, -1.25, 36.295]], "species": ["Y", "Y", "Pd", "Y", "Y", "Pd", "Pd", "Pd", "Pd", "Pd", "Pd", "Pd", "Pd", "Pd", "Pd", "Pd", "Si", "Pd", "Pd", "Pd", "Y", "Pd", "Y", "Y", "Si", "Si", "Si", "Si", "Si", "Pd", "Ge", "Ge", "Ge", "Ge", "Ge", "Ge", "Si", "Si", "Si", "Si", "Si", "Si", "Ge", "Ge", "Ge", "Ge", "Ge", "Ge", "Si", "Si", "Si", "Si", "Si", "Si", "Ge", "Ge", "Ge", "Ge", "Ge", "Ge", "Si", "Si", "Si", "Si", "Si", "Si", "Ge", "Ge", "Ge", "Ge", "Ge", "Ge", "Si", "Si", "Si", "Si", "Si", "Si", "Ge", "Ge", "Ge", "Ge", "Ge", "Ge", "Si", "Si", "Si", "Si", "Si", "Si", "Ge", "Ge", "Ge", "Ge", "Ge", "Ge", "Si", "Si", "Si", "Si", "Si", "Si", "Ge", "Ge", "Ge", "Ge", "Ge", "Ge", "Si", "Si", "Si", "Si", "Si", "Si", "Ge", "Ge", "Ge", "Ge", "Ge", "Ge", "Si", "Si", "Si", "Si", "Si", "Si", "Y", "Y", "Y", "Y", "Pd", "Pd", "Pd", "Pd", "Pd", "Pd", "Pd", "Pd", "Pd", "Pd", "Pd", "Pd", "Pd", "Pd", "Pd", "Y", "Y", "Y", "Y", "Pd", "Pd", "Pd", "Pd", "Pd", "Pd", "Pd", "Pd", "Y", "Y", "Y", "Y", "Pd", "Pd", "Pd", "Pd", "Pd", "Pd", "Pd", "Pd", "Pd", "Pd", "Pd", "Pd"], "cartesian_positions_angstrom": [[1.976, 7.114, -16.09], [5.904, 7.106, -16.041], [5.903, 4.171, -16.075], [5.907, 1.257, -15.939], [1.968, 1.282, -15.933], [5.894, 10.057, -15.87], [1.968, 10.061, -15.862], [1.965, 4.171, -15.851], [3.926, 5.614, -14.509], [3.951, 8.563, -14.472], [-0.009, 8.554, -14.46], [0.053, 5.642, -14.464], [3.951, 11.495, -14.408], [-0.014, 11.5, -14.403], [3.997, 2.764, -14.368], [7.818, 2.877, -14.178], [5.914, 4.407, -13.81], [1.987, 7.11, -13.114], [5.848, 6.926, -13.012], [1.96, 1.2, -12.988], [1.976, 9.991, -12.978], [5.901, 1.28, -12.892], [5.874, 9.959, -12.952], [2.143, 4.255, -12.827], [-0.007, 7.708, -12.007], [3.929, 0.355, -11.953], [0.008, 0.275, -11.936], [3.916, 7.786, -11.94], [7.282, 3.688, -11.8], [4.837, 3.966, -11.786], [0.001, 9.816, -10.537], [3.93, 9.921, -10.534], [-0.02, 5.784, -10.509], [3.958, 5.859, -10.453], [3.961, 2.144, -10.356], [7.836, 1.963, -10.245], [5.887, 9.826, -9.088], [1.967, 9.832, -9.105], [1.963, 5.841, -9.083], [5.899, 5.867, -9.03], [2.012, 2.015, -8.966], [5.859, 1.946, -8.912], [1.963, 7.838, -7.712], [5.891, 7.847, -7.674], [1.974, 11.772, -7.65], [5.883, 11.733, -7.602], [1.968, 3.956, -7.591], [5.89, 3.936, -7.595], [3.917, -0.02, -6.234], [3.929, 3.933, -6.221], [3.92, 7.85, -6.277], [0.016, -0.012, -6.241], [0.006, 3.931, -6.221], [0.012, 7.857, -6.271], [3.921, 1.96, -4.852], [3.921, 5.881, -4.852], [3.921, 9.802, -4.852], [0.0, 1.96, -4.852], [0.0, 5.881, -4.852], [0.0, 9.802, -4.852], [5.881, 9.802, -3.465], [5.881, 1.96, -3.465], [5.881, 5.881, -3.465], [1.96, 9.802, -3.465], [1.96, 1.96, -3.465], [1.96, 5.881, -3.465], [5.881, 0.0, -2.079], [5.881, 3.921, -2.079], [5.881, 7.841, -2.079], [1.96, 0.0, -2.079], [1.96, 3.921, -2.079], [1.96, 7.841, -2.079], [0.0, 7.841, -0.693], [0.0, 0.0, -0.693], [0.0, 3.921, -0.693], [3.921, 7.841, -0.693], [3.921, 0.0, -0.693], [3.921, 3.921, -0.693], [0.0, 9.802, 0.693], [0.0, 1.96, 0.693], [0.0, 5.881, 0.693], [3.921, 9.802, 0.693], [3.921, 1.96, 0.693], [3.921, 5.881, 0.693], [1.96, 5.881, 2.079], [1.96, 9.802, 2.079], [1.96, 1.96, 2.079], [5.881, 5.881, 2.079], [5.881, 9.802, 2.079], [5.881, 1.96, 2.079], [1.96, 7.841, 3.465], [1.96, 0.0, 3.465], [1.96, 3.921, 3.465], [5.881, 7.841, 3.465], [5.881, 0.0, 3.465], [5.881, 3.921, 3.465], [3.921, 3.921, 4.852], [3.921, 7.841, 4.852], [3.921, 0.0, 4.852], [7.841, 3.921, 4.852], [7.841, 7.841, 4.852], [7.841, 0.0, 4.852], [3.918, 5.881, 6.16], [3.914, 9.813, 6.292], [3.914, 1.95, 6.29], [7.844, 5.881, 6.16], [7.844, 9.813, 6.292], [7.843, 1.95, 6.29], [5.881, 5.882, 7.48], [1.96, 5.884, 7.488], [5.878, 1.926, 7.714], [5.878, 9.836, 7.718], [1.957, 1.917, 7.724], [1.957, 9.849, 7.726], [5.881, 7.728, 8.941], [5.881, 4.033, 8.937], [1.959, 7.731, 8.946], [1.96, 4.034, 8.943], [1.929, 11.766, 9.197], [5.872, 11.765, 9.28], [7.828, 4.69, 10.424], [3.934, 4.689, 10.422], [7.827, 7.07, 10.423], [3.934, 7.07, 10.423], [7.572, 11.754, 11.012], [4.198, 11.752, 11.037], [5.882, 2.613, 11.476], [5.882, 9.14, 11.491], [1.961, 8.99, 11.555], [1.961, 2.755, 11.537], [1.961, 5.876, 11.588], [5.881, 5.878, 11.582], [1.965, -0.008, 11.674], [7.819, 7.463, 12.909], [3.943, 7.462, 12.909], [3.939, 4.291, 12.9], [7.823, 4.29, 12.9], [7.828, 10.33, 13.07], [7.828, 1.42, 13.062], [3.935, 10.326, 13.079], [3.936, 1.425, 13.069], [5.881, 8.829, 14.431], [5.884, 2.924, 14.398], [1.96, 8.813, 14.447], [1.959, 2.936, 14.428], [1.958, 5.889, 14.464], [5.88, 5.888, 14.488], [5.883, 11.745, 14.594], [1.96, -0.017, 14.672], [3.91, 4.408, 15.859], [3.928, 10.263, 15.986], [7.85, 4.408, 15.862], [7.834, 10.26, 15.984], [3.922, 7.353, 15.892], [3.92, 1.475, 15.957], [7.838, 7.355, 15.893], [7.844, 1.477, 15.959], [1.962, 2.936, 17.425], [1.962, 8.809, 17.426], [5.881, 2.944, 17.328], [5.877, 8.816, 17.426], [1.957, 5.883, 17.359], [1.959, -0.018, 17.487], [5.882, 5.884, 17.372], [5.882, -0.01, 17.461], [3.918, 1.468, 18.901], [3.928, 7.359, 18.883], [7.848, 1.47, 18.92], [7.833, 7.364, 18.879], [3.924, 4.393, 18.826], [3.919, 10.278, 18.958], [7.843, 4.386, 18.83], [7.838, 10.274, 18.954]]}}, {"contact_face": "(110)", "contact_strains_percent": [1.6, -4.2], "area_angstrom2": 92.2, "formula": "Ge55Pd53Si57Y21", "electron_barrier_eV": 0.68, "hole_barrier_eV": 0.35, "interface_energy_J_per_m2": 0.23, "rough_electron_barriers_at_the_semiconductors_upper_and_lower_faces_from_the_field_in_its_middle_eV": [0.82, 0.54], "k_mesh": [6, 2, 1], "largest_force_eV_per_angstrom": 0.058, "relaxation_settled": true, "thickest_mixed_layer_angstrom": 4.0, "contact_atoms": 74, "contact_atoms_over_3.6_angstrom_from_the_semiconductors": 34, "structure_from_the_learned_potential": {"lattice_angstrom": [[3.921, 3.921, 0.0], [-11.762, 11.762, 0.0], [-7.05, 3.786, 39.748]], "species": ["Y", "Y", "Y", "Pd", "Pd", "Y", "Pd", "Pd", "Si", "Pd", "Pd", "Pd", "Pd", "Pd", "Pd", "Pd", "Si", "Si", "Pd", "Y", "Si", "Y", "Pd", "Y", "Pd", "Si", "Pd", "Y", "Pd", "Y", "Ge", "Si", "Ge", "Ge", "Ge", "Ge", "Ge", "Ge", "Si", "Si", "Si", "Si", "Si", "Si", "Ge", "Ge", "Ge", "Ge", "Ge", "Ge", "Si", "Si", "Si", "Si", "Si", "Si", "Ge", "Ge", "Ge", "Ge", "Ge", "Ge", "Si", "Si", "Si", "Si", "Si", "Si", "Ge", "Ge", "Ge", "Ge", "Ge", "Ge", "Si", "Si", "Si", "Si", "Si", "Si", "Ge", "Ge", "Ge", "Ge", "Ge", "Ge", "Si", "Si", "Si", "Si", "Si", "Si", "Ge", "Ge", "Ge", "Ge", "Ge", "Ge", "Si", "Si", "Si", "Si", "Si", "Si", "Ge", "Ge", "Ge", "Ge", "Ge", "Ge", "Si", "Si", "Si", "Si", "Si", "Si", "Ge", "Ge", "Ge", "Ge", "Ge", "Ge", "Si", "Si", "Si", "Si", "Si", "Si", "Ge", "Ge", "Ge", "Ge", "Ge", "Ge", "Pd", "Pd", "Pd", "Pd", "Si", "Si", "Si", "Y", "Y", "Y", "Pd", "Y", "Pd", "Pd", "Pd", "Pd", "Pd", "Pd", "Pd", "Pd", "Pd", "Pd", "Y", "Pd", "Y", "Pd", "Y", "Y", "Pd", "Pd", "Pd", "Pd", "Pd", "Pd", "Pd", "Pd", "Y", "Pd", "Y", "Pd", "Y", "Pd", "Y", "Pd", "Pd", "Pd", "Pd", "Pd", "Pd", "Pd", "Pd", "Pd"], "cartesian_positions_angstrom": [[-4.08, 7.133, -16.785], [-1.08, 4.217, -16.808], [-9.892, 12.947, -16.611], [0.882, 6.151, -16.743], [-7.906, 14.901, -16.667], [-7.038, 9.985, -16.476], [-2.137, 9.095, -16.632], [-5.006, 11.9, -16.453], [-7.012, 12.864, -15.587], [-0.644, 1.727, -15.426], [-3.586, 4.666, -15.42], [-1.519, 6.686, -15.378], [1.518, 3.699, -15.225], [-6.54, 7.456, -15.1], [-4.535, 9.5, -15.053], [-9.518, 10.625, -14.747], [-7.966, 15.209, -14.26], [-0.361, 3.514, -13.913], [-3.742, 7.048, -13.844], [0.771, 6.238, -13.72], [-2.196, 5.213, -13.529], [-1.863, 9.07, -13.474], [-7.848, 12.961, -13.291], [-4.976, 11.687, -13.22], [-7.382, 10.148, -13.079], [-5.712, 8.476, -13.14], [-0.152, 1.41, -12.786], [-9.961, 11.236, -11.886], [-1.007, 3.997, -11.74], [1.995, 3.396, -11.709], [-3.691, 4.099, -11.589], [-4.078, 7.901, -11.583], [-3.842, 10.12, -10.634], [-7.813, 13.014, -10.6], [-7.637, 10.222, -10.549], [0.037, 5.823, -10.431], [-0.105, 1.814, -10.377], [-3.96, 6.001, -10.152], [-5.834, 13.656, -9.174], [-5.745, 9.854, -9.126], [-9.772, 13.612, -9.092], [-1.897, 5.926, -8.973], [-2.081, 9.859, -8.975], [1.928, 5.812, -8.966], [-5.824, 11.758, -7.671], [-9.837, 11.674, -7.672], [-5.891, 7.916, -7.652], [1.961, 3.83, -7.621], [-1.959, 3.917, -7.627], [-1.976, 7.886, -7.59], [-7.827, 7.867, -6.241], [-7.832, 11.758, -6.29], [0.003, 7.855, -6.236], [-3.944, 7.848, -6.236], [-0.002, -0.017, -6.239], [-0.006, 3.901, -6.239], [-7.841, 9.802, -4.852], [-7.841, 13.722, -4.852], [-3.921, 5.881, -4.852], [-3.921, 9.802, -4.852], [0.0, 1.96, -4.852], [0.0, 5.881, -4.852], [-5.881, 5.881, -3.465], [-5.881, 9.802, -3.465], [1.96, 5.881, -3.465], [-1.96, 5.881, -3.465], [-9.802, 9.802, -3.465], [1.96, 1.96, -3.465], [-5.881, 7.841, -2.079], [-5.881, 11.762, -2.079], [-1.96, 3.921, -2.079], [-1.96, 7.841, -2.079], [-9.802, 11.762, -2.079], [1.96, 3.921, -2.079], [0.0, 7.841, -0.693], [-3.921, 7.841, -0.693], [0.0, 0.0, -0.693], [0.0, 3.921, -0.693], [-3.921, 11.762, -0.693], [-7.841, 11.762, -0.693], [-3.921, 5.881, 0.693], [-3.921, 9.802, 0.693], [0.0, 1.96, 0.693], [0.0, 5.881, 0.693], [-7.841, 9.802, 0.693], [-7.841, 13.722, 0.693], [1.96, 5.881, 2.079], [-1.96, 5.881, 2.079], [-9.802, 9.802, 2.079], [1.96, 1.96, 2.079], [-5.881, 5.881, 2.079], [-5.881, 9.802, 2.079], [-1.96, 3.921, 3.465], [-1.96, 7.841, 3.465], [-9.802, 11.762, 3.465], [1.96, 3.921, 3.465], [-5.881, 7.841, 3.465], [-5.881, 11.762, 3.465], [0.0, 0.0, 4.852], [0.0, 3.921, 4.852], [-3.921, 11.762, 4.852], [-7.841, 11.762, 4.852], [0.0, 7.841, 4.852], [-3.921, 7.841, 4.852], [0.004, 1.956, 6.26], [-0.0, 5.874, 6.277], [-7.834, 9.8, 6.23], [-7.85, 13.741, 6.253], [-3.903, 5.868, 6.231], [-3.941, 9.8, 6.227], [-1.964, 9.786, 7.569], [-9.786, 9.843, 7.615], [-5.889, 9.79, 7.636], [1.958, 2.001, 7.676], [-1.98, 5.843, 7.68], [1.976, 5.846, 7.677], [-5.884, 11.795, 8.967], [-2.038, 7.871, 8.991], [-5.879, 7.776, 8.989], [-9.693, 11.794, 9.03], [-1.952, 3.852, 9.085], [1.973, 3.922, 9.148], [-3.938, 11.714, 10.337], [-0.084, 7.752, 10.37], [-11.619, 11.685, 10.446], [-3.975, 7.842, 10.461], [-7.743, 11.789, 10.486], [-0.026, 3.956, 10.654], [-7.464, 9.723, 11.67], [-3.859, 5.77, 11.734], [-4.484, 9.847, 11.778], [-0.887, 5.994, 11.828], [0.223, 1.848, 11.882], [-7.167, 13.694, 11.909], [2.278, 3.327, 12.178], [1.635, 6.116, 12.558], [-4.976, 12.791, 13.587], [-5.133, 5.519, 13.906], [-3.362, 10.842, 13.917], [0.236, 7.379, 13.998], [2.929, 4.766, 14.014], [-9.332, 12.631, 14.029], [-0.285, 4.02, 14.119], [-2.925, 7.208, 14.117], [-7.324, 14.583, 14.246], [-6.233, 9.968, 14.305], [-5.638, 7.523, 15.712], [-6.774, 12.341, 15.744], [-2.722, 4.622, 15.798], [2.101, 3.455, 15.811], [-3.721, 9.392, 15.792], [-8.722, 10.468, 15.816], [0.236, 1.573, 15.865], [-0.811, 6.442, 15.899], [-0.302, 4.016, 17.176], [-9.136, 12.838, 17.21], [-4.252, 11.902, 17.074], [-3.234, 7.006, 17.187], [1.665, 5.985, 17.193], [-6.192, 9.918, 17.187], [-1.252, 8.961, 17.235], [-7.185, 14.788, 17.294], [-3.714, 9.445, 18.655], [-5.692, 7.475, 18.639], [-6.674, 12.348, 18.661], [-8.637, 10.397, 18.683], [2.11, 3.556, 18.714], [0.148, 1.587, 18.732], [-0.765, 6.479, 18.733], [-2.733, 4.509, 18.713], [-6.162, 9.902, 20.112], [-4.205, 11.875, 20.058], [-9.164, 12.875, 20.149], [-7.205, 14.837, 20.138], [-0.318, 4.022, 20.18], [1.638, 5.988, 20.223], [-3.228, 6.973, 20.097], [-1.238, 8.91, 20.189], [-5.638, 7.434, 21.597], [-3.681, 9.424, 21.54], [-8.647, 10.432, 21.539], [-6.686, 12.385, 21.513], [0.113, 1.611, 21.682], [2.078, 3.569, 21.679], [-2.763, 4.453, 21.714], [-0.788, 6.432, 21.694]]}, "structure_relaxed_in_r2scan": {"lattice_angstrom": [[3.921, 3.921, 0.0], [-11.762, 11.762, 0.0], [-7.034, 3.789, 39.717]], "species": ["Y", "Y", "Y", "Pd", "Pd", "Y", "Pd", "Pd", "Si", "Pd", "Pd", "Pd", "Pd", "Pd", "Pd", "Pd", "Si", "Si", "Pd", "Y", "Si", "Y", "Pd", "Y", "Pd", "Si", "Pd", "Y", "Pd", "Y", "Ge", "Si", "Ge", "Ge", "Ge", "Ge", "Ge", "Ge", "Si", "Si", "Si", "Si", "Si", "Si", "Ge", "Ge", "Ge", "Ge", "Ge", "Ge", "Si", "Si", "Si", "Si", "Si", "Si", "Ge", "Ge", "Ge", "Ge", "Ge", "Ge", "Si", "Si", "Si", "Si", "Si", "Si", "Ge", "Ge", "Ge", "Ge", "Ge", "Ge", "Si", "Si", "Si", "Si", "Si", "Si", "Ge", "Ge", "Ge", "Ge", "Ge", "Ge", "Si", "Si", "Si", "Si", "Si", "Si", "Ge", "Ge", "Ge", "Ge", "Ge", "Ge", "Si", "Si", "Si", "Si", "Si", "Si", "Ge", "Ge", "Ge", "Ge", "Ge", "Ge", "Si", "Si", "Si", "Si", "Si", "Si", "Ge", "Ge", "Ge", "Ge", "Ge", "Ge", "Si", "Si", "Si", "Si", "Si", "Si", "Ge", "Ge", "Ge", "Ge", "Ge", "Ge", "Pd", "Pd", "Pd", "Pd", "Si", "Si", "Si", "Y", "Y", "Y", "Pd", "Y", "Pd", "Pd", "Pd", "Pd", "Pd", "Pd", "Pd", "Pd", "Pd", "Pd", "Y", "Pd", "Y", "Pd", "Y", "Y", "Pd", "Pd", "Pd", "Pd", "Pd", "Pd", "Pd", "Pd", "Y", "Pd", "Y", "Pd", "Y", "Pd", "Y", "Pd", "Pd", "Pd", "Pd", "Pd", "Pd", "Pd", "Pd", "Pd"], "cartesian_positions_angstrom": [[-4.082, 7.114, -16.76], [-1.097, 4.188, -16.871], [-9.912, 12.961, -16.583], [0.868, 6.127, -16.729], [-7.966, 14.936, -16.662], [-7.029, 9.979, -16.444], [-2.112, 9.052, -16.609], [-4.993, 11.882, -16.477], [-6.926, 12.972, -15.712], [-0.677, 1.726, -15.39], [-3.551, 4.622, -15.371], [-1.509, 6.613, -15.32], [1.471, 3.725, -15.192], [-6.531, 7.45, -15.091], [-4.53, 9.5, -15.039], [-9.486, 10.652, -14.676], [-8.004, 15.207, -14.228], [-0.437, 3.53, -13.973], [-3.759, 7.019, -13.826], [0.73, 6.241, -13.646], [-2.252, 5.21, -13.462], [-1.869, 9.031, -13.502], [-7.763, 12.96, -13.324], [-4.936, 11.698, -13.234], [-7.343, 10.154, -13.033], [-5.684, 8.468, -13.169], [-0.148, 1.441, -12.772], [-9.943, 11.233, -11.888], [-0.937, 4.03, -11.766], [2.004, 3.381, -11.723], [-3.68, 4.136, -11.551], [-4.083, 7.939, -11.571], [-3.856, 10.16, -10.6], [-7.814, 12.977, -10.549], [-7.653, 10.207, -10.51], [0.016, 5.847, -10.404], [-0.122, 1.908, -10.367], [-3.964, 6.049, -10.134], [-5.839, 13.638, -9.147], [-5.75, 9.824, -9.089], [-9.79, 13.628, -9.069], [-1.912, 5.944, -8.949], [-2.082, 9.852, -8.966], [1.911, 5.815, -8.946], [-5.83, 11.739, -7.651], [-9.846, 11.674, -7.678], [-5.887, 7.893, -7.627], [1.969, 3.842, -7.61], [-1.961, 3.926, -7.621], [-1.975, 7.893, -7.573], [-7.825, 7.861, -6.227], [-7.84, 11.754, -6.288], [0.001, 7.856, -6.229], [-3.939, 7.844, -6.223], [-0.002, -0.016, -6.23], [-0.005, 3.899, -6.237], [-7.841, 9.802, -4.852], [-7.841, 13.722, -4.852], [-3.921, 5.881, -4.852], [-3.921, 9.802, -4.852], [0.0, 1.96, -4.852], [0.0, 5.881, -4.852], [-5.881, 5.881, -3.465], [-5.881, 9.802, -3.465], [1.96, 5.881, -3.465], [-1.96, 5.881, -3.465], [-9.802, 9.802, -3.465], [1.96, 1.96, -3.465], [-5.881, 7.841, -2.079], [-5.881, 11.762, -2.079], [-1.96, 3.921, -2.079], [-1.96, 7.841, -2.079], [-9.802, 11.762, -2.079], [1.96, 3.921, -2.079], [0.0, 7.841, -0.693], [-3.921, 7.841, -0.693], [0.0, 0.0, -0.693], [0.0, 3.921, -0.693], [-3.921, 11.762, -0.693], [-7.841, 11.762, -0.693], [-3.921, 5.881, 0.693], [-3.921, 9.802, 0.693], [0.0, 1.96, 0.693], [0.0, 5.881, 0.693], [-7.841, 9.802, 0.693], [-7.841, 13.722, 0.693], [1.96, 5.881, 2.079], [-1.96, 5.881, 2.079], [-9.802, 9.802, 2.079], [1.96, 1.96, 2.079], [-5.881, 5.881, 2.079], [-5.881, 9.802, 2.079], [-1.96, 3.921, 3.465], [-1.96, 7.841, 3.465], [-9.802, 11.762, 3.465], [1.96, 3.921, 3.465], [-5.881, 7.841, 3.465], [-5.881, 11.762, 3.465], [0.0, 0.0, 4.852], [0.0, 3.921, 4.852], [-3.921, 11.762, 4.852], [-7.841, 11.762, 4.852], [0.0, 7.841, 4.852], [-3.921, 7.841, 4.852], [0.011, 1.958, 6.245], [-0.024, 5.879, 6.252], [-7.834, 9.802, 6.232], [-7.848, 13.745, 6.251], [-3.919, 5.878, 6.217], [-3.948, 9.808, 6.225], [-1.97, 9.815, 7.557], [-9.788, 9.864, 7.61], [-5.891, 9.811, 7.643], [1.956, 2.014, 7.667], [-2.001, 5.89, 7.648], [1.957, 5.855, 7.61], [-5.893, 11.822, 8.967], [-2.057, 7.911, 8.977], [-5.879, 7.799, 8.99], [-9.742, 11.812, 9.036], [-2.005, 3.881, 8.98], [1.943, 3.965, 9.112], [-3.938, 11.75, 10.324], [-0.084, 7.81, 10.312], [-11.689, 11.722, 10.453], [-3.968, 7.866, 10.462], [-7.769, 11.818, 10.489], [-0.129, 3.966, 10.5], [-7.446, 9.753, 11.671], [-3.723, 5.789, 11.701], [-4.458, 9.898, 11.783], [-0.801, 6.022, 11.763], [0.281, 1.946, 11.78], [-7.085, 13.723, 11.879], [2.409, 3.161, 12.426], [1.724, 6.041, 12.567], [-4.922, 12.699, 13.586], [-5.039, 5.393, 13.885], [-3.307, 10.746, 13.962], [0.206, 7.233, 13.988], [3.047, 4.763, 14.071], [-9.25, 12.618, 14.161], [-0.264, 3.984, 14.13], [-2.977, 7.214, 14.132], [-7.21, 14.558, 14.264], [-6.227, 9.918, 14.336], [-5.622, 7.432, 15.678], [-6.754, 12.283, 15.752], [-2.752, 4.552, 15.727], [2.112, 3.463, 15.792], [-3.744, 9.348, 15.814], [-8.722, 10.374, 15.804], [0.245, 1.597, 15.91], [-0.837, 6.376, 15.868], [-0.326, 4.004, 17.204], [-9.129, 12.796, 17.216], [-4.241, 11.841, 17.123], [-3.228, 6.953, 17.193], [1.645, 5.969, 17.25], [-6.198, 9.86, 17.194], [-1.257, 8.906, 17.26], [-7.191, 14.763, 17.298], [-3.709, 9.393, 18.666], [-5.681, 7.43, 18.626], [-6.677, 12.318, 18.656], [-8.637, 10.373, 18.676], [2.102, 3.526, 18.693], [0.14, 1.568, 18.742], [-0.769, 6.454, 18.734], [-2.729, 4.488, 18.702], [-6.167, 9.872, 20.092], [-4.205, 11.839, 20.041], [-9.164, 12.859, 20.139], [-7.2, 14.814, 20.135], [-0.306, 4.009, 20.191], [1.639, 5.974, 20.247], [-3.231, 6.94, 20.096], [-1.244, 8.879, 20.195], [-5.641, 7.432, 21.585], [-3.687, 9.391, 21.548], [-8.638, 10.418, 21.545], [-6.687, 12.364, 21.516], [0.142, 1.59, 21.689], [2.102, 3.549, 21.68], [-2.774, 4.443, 21.694], [-0.796, 6.419, 21.729]]}}, {"contact_face": "(100)", "contact_strains_percent": [-4.2, -4.2], "area_angstrom2": 76.9, "formula": "Ge46Pd57Si50Y15", "electron_barrier_eV": 0.6, "hole_barrier_eV": 0.44, "interface_energy_J_per_m2": -0.0, "depth_of_the_deepest_atom_whose_bonding_differs_from_the_bulks_angstrom": 4.2, "k_mesh": [4, 4, 1], "largest_force_eV_per_angstrom": 0.112, "relaxation_settled": true, "thickest_mixed_layer_angstrom": 3.6, "contact_atoms": 72, "contact_atoms_over_3.6_angstrom_from_the_semiconductors": 31, "structure_from_the_learned_potential": {"lattice_angstrom": [[3.921, 7.841, 0.0], [-7.841, 3.921, 0.0], [0.021, 3.8, 40.874]], "species": ["Pd", "Pd", "Pd", "Pd", "Pd", "Y", "Y", "Y", "Y", "Y", "Si", "Si", "Si", "Si", "Si", "Pd", "Pd", "Pd", "Pd", "Pd", "Pd", "Pd", "Pd", "Pd", "Pd", "Ge", "Ge", "Ge", "Ge", "Ge", "Pd", "Si", "Si", "Si", "Si", "Si", "Ge", "Ge", "Ge", "Ge", "Ge", "Si", "Si", "Si", "Si", "Si", "Ge", "Ge", "Ge", "Ge", "Ge", "Si", "Si", "Si", "Si", "Si", "Ge", "Ge", "Ge", "Ge", "Ge", "Si", "Si", "Si", "Si", "Si", "Ge", "Ge", "Ge", "Ge", "Ge", "Si", "Si", "Si", "Si", "Si", "Ge", "Ge", "Ge", "Ge", "Ge", "Si", "Si", "Si", "Si", "Si", "Ge", "Ge", "Ge", "Ge", "Ge", "Si", "Si", "Si", "Si", "Si", "Ge", "Ge", "Ge", "Ge", "Ge", "Si", "Si", "Si", "Si", "Si", "Pd", "Ge", "Ge", "Ge", "Ge", "Ge", "Pd", "Pd", "Pd", "Pd", "Pd", "Pd", "Pd", "Ge", "Pd", "Pd", "Pd", "Si", "Si", "Si", "Si", "Si", "Y", "Y", "Y", "Y", "Y", "Pd", "Pd", "Pd", "Pd", "Pd", "Pd", "Pd", "Pd", "Pd", "Pd", "Pd", "Pd", "Pd", "Pd", "Pd", "Y", "Y", "Y", "Y", "Y", "Pd", "Pd", "Pd", "Pd", "Pd", "Pd", "Pd", "Pd", "Pd", "Pd", "Pd", "Pd", "Pd", "Pd", "Pd"], "cartesian_positions_angstrom": [[-3.957, 9.824, -15.797], [-4.742, 4.329, -15.442], [-2.366, 1.189, -15.407], [0.777, 3.573, -15.404], [-1.611, 6.691, -15.398], [-1.978, 3.934, -15.287], [0.362, 0.792, -15.246], [-4.335, 7.097, -15.241], [-1.226, 9.441, -15.23], [1.175, 6.304, -15.194], [-4.01, 9.838, -13.522], [-5.374, 4.027, -13.102], [1.456, 3.89, -13.051], [1.997, 8.427, -13.05], [-1.969, 7.288, -13.036], [-0.561, 5.322, -12.994], [-3.328, 2.563, -12.973], [-3.416, 5.302, -12.988], [-0.482, 2.587, -12.931], [-1.993, 9.625, -12.286], [-4.211, 7.814, -12.141], [-7.551, 3.978, -12.115], [1.999, 6.111, -12.001], [0.017, 7.887, -11.808], [-1.961, 3.943, -10.784], [-3.926, 5.789, -10.563], [-0.028, 1.968, -10.531], [-3.831, 2.142, -10.469], [-0.129, 5.796, -10.476], [-3.838, 9.947, -10.372], [-2.27, 7.83, -10.128], [-5.886, 5.905, -9.162], [1.929, 5.859, -9.139], [-1.906, 1.959, -9.042], [-1.833, 9.938, -8.99], [-2.03, 5.742, -8.983], [-5.857, 7.833, -7.71], [1.944, 7.803, -7.692], [-5.901, 4.037, -7.628], [-1.948, 7.875, -7.596], [-1.953, 3.842, -7.533], [0.022, 7.835, -6.255], [-3.946, 3.927, -6.224], [-3.929, 7.848, -6.262], [-0.03, -0.0, -6.26], [0.052, 3.92, -6.243], [-3.921, 1.96, -4.852], [-3.921, 5.881, -4.852], [-3.921, 9.802, -4.852], [0.0, 1.96, -4.852], [0.0, 5.881, -4.852], [1.96, 5.881, -3.465], [-1.96, 1.96, -3.465], [-1.96, 5.881, -3.465], [-1.96, 9.802, -3.465], [-5.881, 5.881, -3.465], [1.96, 7.841, -2.079], [-1.96, 3.921, -2.079], [-1.96, 7.841, -2.079], [-5.881, 3.921, -2.079], [1.96, 3.921, -2.079], [-3.921, 7.841, -0.693], [0.0, 0.0, -0.693], [0.0, 3.921, -0.693], [0.0, 7.841, -0.693], [-3.921, 3.921, -0.693], [-3.921, 9.802, 0.693], [0.0, 1.96, 0.693], [0.0, 5.881, 0.693], [-3.921, 1.96, 0.693], [-3.921, 5.881, 0.693], [-1.96, 5.881, 2.079], [-1.96, 9.802, 2.079], [-5.881, 5.881, 2.079], [1.96, 5.881, 2.079], [-1.96, 1.96, 2.079], [-1.96, 7.841, 3.465], [-5.881, 3.921, 3.465], [1.96, 3.921, 3.465], [1.96, 7.841, 3.465], [-1.96, 3.921, 3.465], [0.0, 3.921, 4.852], [0.0, 7.841, 4.852], [-3.921, 3.921, 4.852], [-3.921, 7.841, 4.852], [0.0, 0.0, 4.852], [0.002, 5.879, 6.242], [-3.903, 1.96, 6.241], [-3.944, 5.881, 6.244], [-3.917, 9.803, 6.244], [0.004, 1.955, 6.251], [-1.976, 5.854, 7.61], [-1.946, 9.842, 7.621], [1.963, 5.904, 7.642], [-1.95, 1.931, 7.653], [-5.893, 5.864, 7.669], [-1.872, 7.846, 8.927], [1.872, 3.938, 8.987], [-2.071, 3.896, 9.018], [2.039, 7.827, 9.081], [-5.881, 3.912, 9.096], [-3.85, 7.92, 10.284], [0.04, 7.78, 10.413], [-0.173, 3.995, 10.427], [-3.948, 3.814, 10.533], [-7.795, 3.905, 10.557], [-5.929, 7.58, 11.574], [-3.973, 5.957, 11.647], [-0.099, 2.014, 11.873], [-3.838, 9.711, 11.896], [-0.07, 5.907, 11.905], [0.109, 9.605, 11.968], [-1.922, 7.873, 12.14], [-3.84, 3.958, 13.202], [1.977, 5.863, 13.33], [3.788, 7.856, 13.63], [-1.917, 2.13, 13.651], [-5.786, 5.756, 13.736], [0.203, 3.898, 13.922], [-3.163, 6.582, 13.983], [-3.281, 9.179, 14.394], [-0.616, 6.473, 14.416], [-0.57, 9.259, 14.453], [-5.792, 3.421, 14.63], [1.41, 7.799, 14.634], [-5.287, 7.916, 14.801], [-2.043, 4.447, 14.812], [0.047, 1.86, 15.111], [-4.304, 10.906, 16.751], [-5.076, 5.436, 16.817], [-2.733, 2.242, 16.815], [0.358, 4.6, 16.864], [-1.993, 7.722, 16.821], [-1.583, 10.521, 16.979], [0.79, 7.36, 16.991], [-4.735, 8.171, 17.127], [-2.357, 4.956, 17.165], [0.006, 1.859, 17.391], [-6.234, 6.989, 19.165], [-0.775, 6.205, 19.067], [-3.135, 9.32, 19.049], [2.294, 8.499, 19.129], [-3.945, 3.808, 19.082], [-1.199, 3.456, 19.186], [-3.522, 6.57, 19.088], [1.95, 5.809, 19.076], [-0.419, 8.927, 19.023], [-6.64, 4.17, 19.136], [0.394, 4.622, 21.248], [-1.964, 7.748, 21.241], [-4.324, 10.872, 21.236], [-2.767, 2.257, 21.243], [-5.092, 5.38, 21.251], [-0.005, 1.857, 21.26], [-2.367, 5.024, 21.25], [-4.686, 8.148, 21.248], [0.752, 7.353, 21.242], [-1.569, 10.464, 21.245], [-6.227, 6.99, 23.338], [-0.775, 6.196, 23.418], [-3.146, 9.3, 23.412], [2.291, 8.5, 23.335], [-3.927, 3.82, 23.449], [-1.219, 3.486, 23.336], [-3.518, 6.552, 23.422], [1.956, 5.791, 23.426], [-0.406, 8.936, 23.431], [-6.638, 4.16, 23.344]]}, "structure_relaxed_in_r2scan": {"lattice_angstrom": [[3.921, 7.841, 0.0], [-7.841, 3.921, 0.0], [0.021, 3.802, 40.827]], "species": ["Pd", "Pd", "Pd", "Pd", "Pd", "Y", "Y", "Y", "Y", "Y", "Si", "Si", "Si", "Si", "Si", "Pd", "Pd", "Pd", "Pd", "Pd", "Pd", "Pd", "Pd", "Pd", "Pd", "Ge", "Ge", "Ge", "Ge", "Ge", "Pd", "Si", "Si", "Si", "Si", "Si", "Ge", "Ge", "Ge", "Ge", "Ge", "Si", "Si", "Si", "Si", "Si", "Ge", "Ge", "Ge", "Ge", "Ge", "Si", "Si", "Si", "Si", "Si", "Ge", "Ge", "Ge", "Ge", "Ge", "Si", "Si", "Si", "Si", "Si", "Ge", "Ge", "Ge", "Ge", "Ge", "Si", "Si", "Si", "Si", "Si", "Ge", "Ge", "Ge", "Ge", "Ge", "Si", "Si", "Si", "Si", "Si", "Ge", "Ge", "Ge", "Ge", "Ge", "Si", "Si", "Si", "Si", "Si", "Ge", "Ge", "Ge", "Ge", "Ge", "Si", "Si", "Si", "Si", "Si", "Pd", "Ge", "Ge", "Ge", "Ge", "Ge", "Pd", "Pd", "Pd", "Pd", "Pd", "Pd", "Pd", "Ge", "Pd", "Pd", "Pd", "Si", "Si", "Si", "Si", "Si", "Y", "Y", "Y", "Y", "Y", "Pd", "Pd", "Pd", "Pd", "Pd", "Pd", "Pd", "Pd", "Pd", "Pd", "Pd", "Pd", "Pd", "Pd", "Pd", "Y", "Y", "Y", "Y", "Y", "Pd", "Pd", "Pd", "Pd", "Pd", "Pd", "Pd", "Pd", "Pd", "Pd", "Pd", "Pd", "Pd", "Pd", "Pd"], "cartesian_positions_angstrom": [[-3.955, 9.826, -15.783], [-4.735, 4.321, -15.388], [-2.368, 1.201, -15.348], [0.768, 3.582, -15.338], [-1.614, 6.682, -15.33], [-1.983, 3.934, -15.338], [0.363, 0.793, -15.258], [-4.342, 7.098, -15.243], [-1.232, 9.435, -15.23], [1.171, 6.31, -15.228], [-3.974, 9.833, -13.532], [-5.384, 4.027, -13.074], [1.451, 3.885, -13.001], [1.966, 8.411, -13.043], [-1.949, 7.299, -13.013], [-0.571, 5.3, -13.015], [-3.305, 2.569, -12.975], [-3.418, 5.303, -13.011], [-0.479, 2.576, -12.934], [-1.992, 9.636, -12.266], [-4.216, 7.813, -12.141], [-7.557, 3.977, -12.102], [2.004, 6.116, -12.077], [0.005, 7.877, -11.726], [-1.951, 3.96, -10.795], [-3.923, 5.786, -10.566], [-0.018, 1.946, -10.507], [-3.855, 2.206, -10.474], [-0.055, 5.74, -10.466], [-3.889, 9.979, -10.337], [-2.327, 7.871, -10.066], [-5.877, 5.906, -9.159], [1.934, 5.834, -9.064], [-1.923, 1.958, -9.057], [-1.832, 9.955, -8.987], [-1.996, 5.745, -9.012], [-5.845, 7.81, -7.676], [1.938, 7.81, -7.684], [-5.914, 4.043, -7.623], [-1.94, 7.886, -7.578], [-1.951, 3.852, -7.55], [0.03, 7.836, -6.244], [-3.943, 3.927, -6.229], [-3.922, 7.844, -6.243], [-0.031, -0.0, -6.254], [0.044, 3.914, -6.239], [-3.921, 1.96, -4.852], [-3.921, 5.881, -4.852], [-3.921, 9.802, -4.852], [0.0, 1.96, -4.852], [0.0, 5.881, -4.852], [1.96, 5.881, -3.465], [-1.96, 1.96, -3.465], [-1.96, 5.881, -3.465], [-1.96, 9.802, -3.465], [-5.881, 5.881, -3.465], [1.96, 7.841, -2.079], [-1.96, 3.921, -2.079], [-1.96, 7.841, -2.079], [-5.881, 3.921, -2.079], [1.96, 3.921, -2.079], [-3.921, 7.841, -0.693], [0.0, 0.0, -0.693], [0.0, 3.921, -0.693], [0.0, 7.841, -0.693], [-3.921, 3.921, -0.693], [-3.921, 9.802, 0.693], [0.0, 1.96, 0.693], [0.0, 5.881, 0.693], [-3.921, 1.96, 0.693], [-3.921, 5.881, 0.693], [-1.96, 5.881, 2.079], [-1.96, 9.802, 2.079], [-5.881, 5.881, 2.079], [1.96, 5.881, 2.079], [-1.96, 1.96, 2.079], [-1.96, 7.841, 3.465], [-5.881, 3.921, 3.465], [1.96, 3.921, 3.465], [1.96, 7.841, 3.465], [-1.96, 3.921, 3.465], [0.0, 3.921, 4.852], [0.0, 7.841, 4.852], [-3.921, 3.921, 4.852], [-3.921, 7.841, 4.852], [0.0, 0.0, 4.852], [-0.007, 5.88, 6.24], [-3.906, 1.958, 6.238], [-3.94, 5.886, 6.242], [-3.919, 9.801, 6.241], [0.008, 1.957, 6.246], [-1.978, 5.865, 7.616], [-1.947, 9.832, 7.614], [1.954, 5.914, 7.627], [-1.948, 1.932, 7.639], [-5.886, 5.881, 7.659], [-1.877, 7.854, 8.953], [1.863, 3.959, 8.988], [-2.066, 3.894, 8.996], [2.031, 7.826, 9.065], [-5.874, 3.92, 9.053], [-3.851, 7.934, 10.325], [0.049, 7.796, 10.438], [-0.204, 3.987, 10.448], [-3.95, 3.797, 10.483], [-7.782, 3.906, 10.49], [-5.958, 7.524, 11.54], [-3.993, 5.913, 11.614], [-0.126, 1.962, 11.838], [-3.791, 9.776, 11.902], [-0.051, 5.903, 11.902], [0.153, 9.666, 11.938], [-1.914, 7.907, 12.108], [-3.812, 3.971, 13.315], [2.015, 5.834, 13.301], [3.795, 7.872, 13.737], [-1.896, 2.108, 13.643], [-5.775, 5.782, 13.78], [0.18, 3.924, 13.933], [-3.147, 6.583, 13.913], [-3.251, 9.164, 14.4], [-0.584, 6.532, 14.377], [-0.549, 9.274, 14.469], [-5.796, 3.424, 14.642], [1.436, 7.781, 14.613], [-5.276, 7.917, 14.813], [-2.014, 4.492, 14.853], [0.066, 1.917, 15.14], [-4.302, 10.907, 16.795], [-5.086, 5.437, 16.848], [-2.73, 2.255, 16.825], [0.36, 4.598, 16.886], [-1.996, 7.705, 16.851], [-1.59, 10.503, 16.945], [0.778, 7.368, 16.923], [-4.725, 8.166, 17.105], [-2.356, 4.964, 17.164], [0.002, 1.862, 17.398], [-6.232, 6.987, 19.152], [-0.774, 6.203, 19.061], [-3.14, 9.307, 19.044], [2.283, 8.498, 19.108], [-3.949, 3.804, 19.059], [-1.201, 3.455, 19.182], [-3.525, 6.564, 19.08], [1.946, 5.814, 19.054], [-0.419, 8.922, 18.996], [-6.645, 4.158, 19.111], [0.396, 4.625, 21.235], [-1.967, 7.747, 21.221], [-4.328, 10.872, 21.22], [-2.771, 2.259, 21.23], [-5.096, 5.378, 21.229], [-0.009, 1.855, 21.246], [-2.369, 5.019, 21.237], [-4.691, 8.15, 21.236], [0.754, 7.353, 21.237], [-1.571, 10.463, 21.223], [-6.222, 6.991, 23.328], [-0.772, 6.193, 23.404], [-3.155, 9.301, 23.397], [2.283, 8.498, 23.333], [-3.934, 3.821, 23.448], [-1.222, 3.493, 23.329], [-3.522, 6.545, 23.398], [1.954, 5.793, 23.442], [-0.41, 8.941, 23.409], [-6.643, 4.155, 23.338]]}}, {"contact_face": "(100)", "contact_strains_percent": [-4.2, -4.2], "area_angstrom2": 61.5, "formula": "Ge32Pd44Si36Y12", "electron_barrier_eV": 0.68, "hole_barrier_eV": 0.35, "interface_energy_J_per_m2": -0.05, "k_mesh": [4, 4, 1], "largest_force_eV_per_angstrom": 0.023, "relaxation_settled": true, "thickest_mixed_layer_angstrom": 0.0, "contact_atoms": 56, "contact_atoms_over_3.6_angstrom_from_the_semiconductors": 32, "structure_from_the_learned_potential": {"lattice_angstrom": [[7.841, 0.0, 0.0], [0.0, 7.841, 0.0], [3.921, -0.01, 38.03]], "species": ["Y", "Y", "Y", "Y", "Pd", "Pd", "Pd", "Pd", "Pd", "Pd", "Pd", "Pd", "Pd", "Pd", "Pd", "Pd", "Si", "Si", "Si", "Si", "Ge", "Ge", "Ge", "Ge", "Si", "Si", "Si", "Si", "Ge", "Ge", "Ge", "Ge", "Si", "Si", "Si", "Si", "Ge", "Ge", "Ge", "Ge", "Si", "Si", "Si", "Si", "Ge", "Ge", "Ge", "Ge", "Si", "Si", "Si", "Si", "Ge", "Ge", "Ge", "Ge", "Si", "Si", "Si", "Si", "Ge", "Ge", "Ge", "Ge", "Si", "Si", "Si", "Si", "Ge", "Ge", "Ge", "Ge", "Si", "Si", "Si", "Si", "Ge", "Ge", "Ge", "Ge", "Si", "Si", "Si", "Si", "Pd", "Pd", "Pd", "Pd", "Pd", "Pd", "Pd", "Pd", "Pd", "Pd", "Pd", "Pd", "Y", "Y", "Y", "Y", "Pd", "Pd", "Pd", "Pd", "Pd", "Pd", "Pd", "Pd", "Y", "Y", "Y", "Y", "Pd", "Pd", "Pd", "Pd", "Pd", "Pd", "Pd", "Pd", "Pd", "Pd", "Pd", "Pd"], "cartesian_positions_angstrom": [[1.962, 1.964, -15.461], [5.882, 1.964, -15.461], [5.882, 5.884, -15.461], [1.962, 5.884, -15.461], [7.842, 7.847, -15.441], [3.922, 7.847, -15.441], [7.842, 3.926, -15.441], [3.922, 3.926, -15.441], [5.881, 7.843, -13.228], [1.96, 7.843, -13.228], [3.922, 1.962, -13.238], [5.881, 3.923, -13.228], [1.96, 3.922, -13.228], [7.843, 5.882, -13.238], [7.843, 1.962, -13.238], [3.922, 5.882, -13.238], [3.92, 3.923, -11.852], [7.84, 3.923, -11.852], [3.92, 7.844, -11.852], [7.84, 7.844, -11.852], [3.922, 1.964, -10.405], [3.922, 5.884, -10.405], [7.842, 5.884, -10.406], [7.842, 1.963, -10.405], [5.882, 1.966, -9.032], [1.961, 5.887, -9.033], [5.882, 5.887, -9.032], [1.962, 1.966, -9.034], [5.882, 3.926, -7.633], [5.882, 7.846, -7.633], [1.961, 7.846, -7.637], [1.961, 3.925, -7.637], [3.918, 3.922, -6.244], [3.918, 0.001, -6.244], [0.002, 3.922, -6.244], [0.002, 0.001, -6.244], [3.921, 5.881, -4.852], [3.921, 1.96, -4.852], [0.0, 5.881, -4.852], [0.0, 1.96, -4.852], [5.881, 1.96, -3.465], [5.881, 5.881, -3.465], [1.96, 1.96, -3.465], [1.96, 5.881, -3.465], [5.881, 3.921, -2.079], [5.881, 0.0, -2.079], [1.96, 3.921, -2.079], [1.96, 0.0, -2.079], [0.0, 0.0, -0.693], [0.0, 3.921, -0.693], [3.921, 0.0, -0.693], [3.921, 3.921, -0.693], [0.0, 1.96, 0.693], [0.0, 5.881, 0.693], [3.921, 1.96, 0.693], [3.921, 5.881, 0.693], [1.96, 5.881, 2.079], [1.96, 1.96, 2.079], [5.881, 5.881, 2.079], [5.881, 1.96, 2.079], [1.96, 0.0, 3.465], [1.96, 3.921, 3.465], [5.881, 0.0, 3.465], [5.881, 3.921, 3.465], [3.921, 3.921, 4.852], [3.921, 0.0, 4.852], [7.841, 3.921, 4.852], [7.841, 0.0, 4.852], [3.921, 5.879, 6.244], [3.921, 1.959, 6.244], [7.841, 5.879, 6.245], [7.841, 1.959, 6.245], [1.96, 1.957, 7.642], [5.88, 5.877, 7.642], [5.88, 1.956, 7.642], [1.96, 5.877, 7.642], [5.882, 3.915, 9.016], [1.961, 3.915, 9.016], [5.882, 7.836, 9.016], [1.961, 7.836, 9.016], [7.839, 3.917, 10.461], [3.919, 7.838, 10.461], [3.919, 3.917, 10.461], [7.839, 7.838, 10.461], [1.958, 3.916, 11.843], [5.879, 7.836, 11.843], [5.879, 3.916, 11.843], [1.958, 7.836, 11.843], [3.918, 5.876, 11.838], [7.839, 1.956, 11.838], [3.918, 1.956, 11.838], [7.839, 5.876, 11.838], [7.839, 7.839, 14.048], [3.918, 7.839, 14.048], [3.918, 3.919, 14.048], [7.839, 3.919, 14.048], [1.958, 5.877, 14.066], [5.879, 1.956, 14.067], [1.958, 1.956, 14.067], [5.879, 5.877, 14.067], [3.92, 5.878, 16.184], [3.92, 1.957, 16.184], [7.841, 5.878, 16.184], [7.841, 1.957, 16.184], [1.96, 7.838, 16.183], [1.96, 3.917, 16.183], [5.881, 7.838, 16.183], [5.881, 3.917, 16.183], [1.961, 5.876, 18.318], [1.961, 1.955, 18.318], [5.882, 5.876, 18.318], [5.882, 1.955, 18.318], [3.921, -0.003, 18.318], [3.921, 3.917, 18.318], [7.842, -0.003, 18.318], [7.842, 3.917, 18.318], [3.923, 5.877, 20.453], [3.923, 1.956, 20.453], [7.843, 5.877, 20.453], [7.843, 1.956, 20.453], [1.963, 7.836, 20.452], [1.963, 3.916, 20.452], [5.883, 7.836, 20.452], [5.883, 3.916, 20.452]]}, "structure_relaxed_in_r2scan": {"lattice_angstrom": [[7.841, 0.0, 0.0], [0.0, 7.841, 0.0], [3.919, -0.005, 37.969]], "species": ["Y", "Y", "Y", "Y", "Pd", "Pd", "Pd", "Pd", "Pd", "Pd", "Pd", "Pd", "Pd", "Pd", "Pd", "Pd", "Si", "Si", "Si", "Si", "Ge", "Ge", "Ge", "Ge", "Si", "Si", "Si", "Si", "Ge", "Ge", "Ge", "Ge", "Si", "Si", "Si", "Si", "Ge", "Ge", "Ge", "Ge", "Si", "Si", "Si", "Si", "Ge", "Ge", "Ge", "Ge", "Si", "Si", "Si", "Si", "Ge", "Ge", "Ge", "Ge", "Si", "Si", "Si", "Si", "Ge", "Ge", "Ge", "Ge", "Si", "Si", "Si", "Si", "Ge", "Ge", "Ge", "Ge", "Si", "Si", "Si", "Si", "Ge", "Ge", "Ge", "Ge", "Si", "Si", "Si", "Si", "Pd", "Pd", "Pd", "Pd", "Pd", "Pd", "Pd", "Pd", "Pd", "Pd", "Pd", "Pd", "Y", "Y", "Y", "Y", "Pd", "Pd", "Pd", "Pd", "Pd", "Pd", "Pd", "Pd", "Y", "Y", "Y", "Y", "Pd", "Pd", "Pd", "Pd", "Pd", "Pd", "Pd", "Pd", "Pd", "Pd", "Pd", "Pd"], "cartesian_positions_angstrom": [[1.962, 1.962, -15.428], [5.882, 1.962, -15.428], [5.882, 5.882, -15.428], [1.962, 5.882, -15.428], [7.842, 7.843, -15.397], [3.922, 7.843, -15.397], [7.842, 3.922, -15.397], [3.922, 3.922, -15.397], [5.882, 7.842, -13.214], [1.962, 7.842, -13.214], [3.922, 1.961, -13.214], [5.882, 3.922, -13.214], [1.962, 3.922, -13.214], [7.843, 5.882, -13.214], [7.843, 1.961, -13.214], [3.922, 5.882, -13.214], [3.921, 3.922, -11.86], [7.842, 3.922, -11.86], [3.921, 7.842, -11.86], [7.842, 7.842, -11.86], [3.922, 1.961, -10.426], [3.922, 5.882, -10.426], [7.842, 5.882, -10.426], [7.842, 1.961, -10.426], [5.882, 1.962, -9.04], [1.961, 5.882, -9.041], [5.882, 5.882, -9.04], [1.961, 1.962, -9.041], [5.881, 3.922, -7.649], [5.881, 7.842, -7.649], [1.961, 7.842, -7.651], [1.961, 3.922, -7.651], [3.92, 3.921, -6.25], [3.92, 0.0, -6.25], [0.001, 3.921, -6.25], [0.001, 0.0, -6.25], [3.921, 5.881, -4.852], [3.921, 1.96, -4.852], [0.0, 5.881, -4.852], [0.0, 1.96, -4.852], [5.881, 1.96, -3.465], [5.881, 5.881, -3.465], [1.96, 1.96, -3.465], [1.96, 5.881, -3.465], [5.881, 3.921, -2.079], [5.881, 0.0, -2.079], [1.96, 3.921, -2.079], [1.96, 0.0, -2.079], [0.0, 0.0, -0.693], [0.0, 3.921, -0.693], [3.921, 0.0, -0.693], [3.921, 3.921, -0.693], [0.0, 1.96, 0.693], [0.0, 5.881, 0.693], [3.921, 1.96, 0.693], [3.921, 5.881, 0.693], [1.96, 5.881, 2.079], [1.96, 1.96, 2.079], [5.881, 5.881, 2.079], [5.881, 1.96, 2.079], [1.96, 0.0, 3.465], [1.96, 3.921, 3.465], [5.881, 0.0, 3.465], [5.881, 3.921, 3.465], [3.921, 3.921, 4.852], [3.921, 0.0, 4.852], [7.841, 3.921, 4.852], [7.841, 0.0, 4.852], [3.92, 5.88, 6.256], [3.92, 1.96, 6.256], [7.841, 5.88, 6.256], [7.841, 1.96, 6.256], [1.96, 1.959, 7.65], [5.88, 5.88, 7.65], [5.88, 1.959, 7.65], [1.96, 5.88, 7.65], [5.881, 3.92, 9.038], [1.96, 3.92, 9.038], [5.881, 7.84, 9.038], [1.96, 7.84, 9.038], [7.841, 3.918, 10.475], [3.92, 7.839, 10.475], [3.92, 3.918, 10.475], [7.84, 7.839, 10.475], [1.959, 3.918, 11.83], [5.88, 7.839, 11.83], [5.88, 3.918, 11.83], [1.959, 7.839, 11.83], [3.92, 5.879, 11.83], [7.84, 1.958, 11.83], [3.92, 1.958, 11.83], [7.84, 5.879, 11.83], [7.84, 7.839, 14.017], [3.919, 7.839, 14.017], [3.919, 3.918, 14.017], [7.84, 3.918, 14.017], [1.959, 5.878, 14.048], [5.88, 1.958, 14.048], [1.959, 1.958, 14.048], [5.88, 5.878, 14.048], [3.92, 5.878, 16.161], [3.92, 1.958, 16.161], [7.84, 5.878, 16.161], [7.84, 1.958, 16.161], [1.959, 7.838, 16.156], [1.959, 3.918, 16.156], [5.88, 7.838, 16.156], [5.88, 3.918, 16.156], [1.96, 5.878, 18.297], [1.96, 1.957, 18.297], [5.88, 5.878, 18.297], [5.88, 1.957, 18.297], [3.92, -0.003, 18.298], [3.92, 3.918, 18.298], [7.84, -0.003, 18.298], [7.84, 3.918, 18.298], [3.92, 5.878, 20.437], [3.92, 1.957, 20.437], [7.841, 5.878, 20.437], [7.841, 1.957, 20.437], [1.96, 7.838, 20.432], [1.96, 3.917, 20.432], [5.88, 7.838, 20.432], [5.88, 3.917, 20.432]]}}], "notes_on_the_results": {"notes": ["in 3 of its 4 cells the two crystals have mixed, so the interface isn't abrupt: the barrier there is that of the mixed layer found, and not of the contact's own crystal and face, and the interface energy includes the heat of that reaction, as far as this thin cell and short search let it go", "the search could add or remove atoms at the chemical potentials given, as if from a reservoir, and the interface energy includes what that gained; had the two crystals been their only source, with pure elements left over, the same cells would give 0.62 J/m², or less if those elements reacted in turn"]}, "run_times": ["structure search with the learned potential PET-MAD, 4 runs (124 to 186 atoms): 682 to 1,320 s each on 16 vCPUs (AMD EPYC).", "r²SCAN relaxation in our DFT code, 4 runs (124 to 186 atoms): 117 to 634 s each on 16 vCPUs (AMD EPYC, Intel Xeon).", "r²SCAN single point in our DFT code (173 atoms): 1,053 s on 16 vCPUs (Intel Xeon).", "r²SCAN single point in our DFT code, 2 runs (168 to 186 atoms): 162 to 170 s each on 60 vCPUs (AMD EPYC).", "r²SCAN single point in our DFT code (124 atoms): 224 s on 16 vCPUs (Intel Xeon)."]}